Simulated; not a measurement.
{"step": "cyclo[C(CH2CH3)CH2CH2CH2CH2]* → cyclo[C(CH2CH3)CH2CH2CH2CH]* + H*", "face": "CsCl-type RuSi(110)", "about": "Part of a network of reactions for the thermal atomic layer deposition of RuSi on itself. The slab was cut from the crystal at rev-vdW-DF2's lattice (a = 2.931 Å), and is 6.3 Å thick, with its lowest 50% of atoms held and Ru and Si outermost. In rev-vdW-DF2 it had the lowest surface energy of 8 endings of 5 low-index faces that aren't polar, each in its smallest cell, at chemical potentials midway between those of the film's equilibria with its two neighbouring solids. In rev-vdW-DF2's tests of this slab with Cl, CO and an adatom, a finer k-mesh than the energies' moved an energy of adsorption by up to 0.03 eV (1.5%), a wider cell (where the site was the same) by 0.02 eV (1.1%), and more held layers by 0.04 eV (2.2%), where the percentages are of those energies' mean size. The film is taken to be this form of the crystal, though it may grow in another, or be amorphous.", "method": "Plane-wave PAW DFT in our DFT code. rev-vdW-DF2 made the structures and vibrations, from starts that learned potentials proposed, and r²SCAN+rVV10, optB88-vdW and RPBE are single points on those structures. optB88-vdW is close kin to rev-vdW-DF2, so their agreement shows little, and RPBE has no dispersion, so it binds large fragments too weakly. A star marks what is adsorbed. Each fragment is alone in its cell on a clean face, where a film that grows is crowded and rough. Energies are electronic, with no zero-point energy unless they say so. The slab is Ru32Si32, with its lowest 32 atoms held, in a cell of 0.97 nm² by 25 Å, with a dipole correction. Its k-mesh is 2×2 shifted for structures and 3×3 for energies, which are extrapolated from a Gaussian smearing of 0.2 eV. Each energy had a search for lower electronic states. rev-vdW-DF2's also tested for a magnet, and the other methods have spin only where it found one. Wavenumbers are with the slab held still, so by the reduced mass the stretch of a bond to one of its atoms is too low, by up to about half where that atom is much the lighter. Reactants and products are each at their lowest found, and apart, from runs that aren't among those timed here. Atoms count as bonded within 1.22 times the sum of their covalent radii plus 0.1 Å, and hollows of different stacking aren't told apart.", "search": "The learned potential PET-MAD began 18 scans and 40 guesses with the bonds half made, and refined the lowest, which it also tried at 24 other places. Another learned potential climbed from 32 copies of the lowest tops. DFT tried 4 of the lowest paths, and a lower one may exist. Moves between sites and conformers are taken to be faster than the step. One calculator jumped between all these structures, which is the likely cause of any warning on its trajectory's energy.", "known_errors": ["Against 15 barriers of small molecules on Ru, Rh, Ir and NiAl, derived from measurements (three are those of functionals that match molecular beams, one of them RPBE), the mean absolute error was 0.41 eV (46% of the mean size) in rev-vdW-DF2, 0.50 (55%) in r²SCAN+rVV10, 0.35 (39%) in optB88-vdW and 0.16 (18%) in RPBE. On average rev-vdW-DF2 put the 7 from the gas 0.56 eV (77%) too low, the 5 splittings on the surface 0.29 eV (31%) too low and the 3 recombinations 0.28 eV (22%) too high. In rev-vdW-DF2, 29 differences between them of over 0.2 eV (0.87 on average) were 58% off, and 86% had the right sign. So rev-vdW-DF2 missed our pass mark (0.2 eV and 25%, with differences under 50% off and 85% right in sign). RPBE met it. Trends between faces are barely tested. No measured case had a halogen, a precursor or a large ligand, or was on Mo or a silicide.", "A random 162 steps were searched again on PET-MAD alone, about three times as hard and from another seed. In rev-vdW-DF2 its top was over 0.1 eV lower (about 14% of a typical barrier) in 24, and that much higher in 11. Only 10 of the lower ones were converged saddles that lead to the products, and those were at most 0.5 eV lower.", "As a test of the program alone, VASP made r²SCAN+rVV10 single points on the same structures for 1099 steps of smaller fragments without spin. Its barriers differed from our DFT code's by a mean 0.004 eV (0.6% of their mean size), and by at most 0.03."], "outcome": "The top is a saddle that was converged on DFT's forces, with a negative curvature along its mode. DFT relaxations from its two sides gave the structures before and after it. Those could stop at 0.05 eV/Å, so either may be a shelf and no true minimum.", "top_above_the_reactants_eV": {"rev-vdW-DF2": 0.3, "r²SCAN+rVV10": 0.35, "optB88-vdW": 0.41, "RPBE": 0.12, "range": "0.29 eV, 98% of their mean size (0.11 eV without RPBE)"}, "reaction_energy_eV": {"rev-vdW-DF2": -0.1, "r²SCAN+rVV10": -0.12, "optB88-vdW": 0.08, "RPBE": 0.03, "range": "0.20 eV, of values near zero (0.20 eV without RPBE)", "signs": "differ"}, "rates": {"about": "By transition-state theory, at kT/h over the highest in free energy of the top and the two sides, with no tunnelling, diffusion or count of equivalent paths. Where two fragments meet, a constant is per site, and is to be multiplied by both coverages. The adsorbate's atoms vibrate harmonically on a rigid slab, with imaginary modes and those under 50 cm⁻¹ raised to that, which understates the entropy of what is loosely bound.", "°C": [200, 300, 400], "forward": {"rev-vdW-DF2_zero_point_change_to_the_top_eV": -0.17, "rev-vdW-DF2_prefactor_over_the_top_at_300_°C_per_s": "5.9e+13", "log10_rate_constant_per_s": {"rev-vdW-DF2": [12.3, 12.7, 12.9], "r²SCAN+rVV10": [11.8, 12.2, 12.5], "optB88-vdW": [11.2, 11.7, 12.1], "RPBE": [13.0, 13.1, 13.1], "range": [1.8, 1.4, 1.0], "range_without_RPBE": [1.1, 1.0, 0.8]}}, "backward": {"rev-vdW-DF2_zero_point_change_to_the_top_eV": -0.07, "rev-vdW-DF2_prefactor_over_the_top_at_300_°C_per_s": "3.5e+13", "log10_rate_constant_per_s": {"rev-vdW-DF2": [9.9, 10.6, 11.1], "r²SCAN+rVV10": [9.3, 10.0, 10.6], "optB88-vdW": [10.8, 11.3, 11.7], "RPBE": [12.0, 12.2, 12.3], "range": [2.7, 2.2, 1.7], "range_without_RPBE": [1.5, 1.3, 1.1]}}}, "in_rev-vdW-DF2": {"apart": {"cyclo[C(CH2CH3)CH2CH2CH2CH2]*": "C to 1 Si", "cyclo[C(CH2CH3)CH2CH2CH2CH]*": "C to 1 Ru (×2)", "H*": "H to 1 Ru"}, "along_the_path": {"before": {"eV_against_the_top_on_the_structures_mesh": -0.05, "parting_C9–H11_Å": 1.23, "bonded": "H to 1 Ru"}, "top": {"eV_against_the_top_on_the_structures_mesh": 0.0, "parting_C9–H11_Å": 1.52, "bonded": "H to 1 Ru"}, "after": {"eV_against_the_top_on_the_structures_mesh": -0.12, "parting_C9–H11_Å": 2.31, "bonded": "H to 1 Ru"}}, "at_the_top": {"bonds_to_the_slab_Å": {"H11–Ru(s)": [1.78]}, "own_bonds_Å": {"C1–C5": 1.52, "C5–H7": 1.16, "C5–C8": 1.47, "C8–C9": 1.39, "C9–C12": 1.51, "C12–C15": 1.55, "C8–C18": 1.5, "C15–C18": 1.55}, "bader_charge_e": 0.1, "bader_charges_e": {"C1": 0.03, "C5": 0.02, "C8": -0.01, "C9": -0.06, "C12": 0.04, "C15": 0.03, "C18": 0.02}, "work_function_eV": {"clean": 5.14, "with_it": 4.15}, "d_band_centre_of_the_bonded_atoms_when_clean_eV": -1.33, "largest_move_of_a_slab_atom_Å": 0.05, "wavenumbers_cm-1": "419i 42 48 49 80 105 109 167 176 227 237 373 399 471 597 649 707 750 763 797 862 874 892 934 956 975 1013 1038 1053 1095 1133 1152 1185 1191 1208 1243 1258 1279 1298 1315 1361 1367 1398 1424 1438 1441 1445 1533 2233 2830 2913 2927 2937 2941 2947 2965 3001 3003 3007 3060", "structure_Å": "C1 0.00 0.00 3.50; H2 -0.83 -0.65 3.20; H3 -0.10 0.22 4.57; H4 -0.11 0.94 2.95; C5 1.34 -0.67 3.21; H6 1.41 -1.67 3.67; H7 1.38 -0.91 2.07; C8 2.55 0.12 3.46; C9 2.72 1.46 3.19; H10 1.88 2.16 3.14; H11 2.85 1.34 1.67; C12 4.10 1.93 3.60; H13 4.52 2.65 2.88; H14 4.04 2.44 4.57; C15 4.92 0.61 3.67; H16 5.56 0.52 2.78; H17 5.58 0.59 4.54; C18 3.88 -0.54 3.69; H19 3.88 -1.11 4.64; H20 4.07 -1.29 2.89; Ru(s) 3.00 1.29 -0.10"}}, "run_times": ["a search for a fragment's poses with the learned potential PET-MAD (84 atoms): 422 s on 16 vCPUs (AMD EPYC).", "a search for a step's saddles with the learned potential PET-MAD (84 atoms): 1,318 s on 16 vCPUs (Intel Xeon).", "rev-vdW-DF2 search for a saddle and its ends in our DFT code, with the learned potential PET-MAD choosing the steps, 2 runs (84 atoms): 233 to 525 s each on 16 vCPUs (AMD EPYC).", "rev-vdW-DF2 relaxation of a slab in our DFT code (64 atoms): 22 s on 16 vCPUs (AMD EPYC).", "rev-vdW-DF2 single point on a slab in our DFT code, with a search for lower electronic states, 3 runs (64 to 84 atoms): 13 to 711 s each on 16 vCPUs (AMD EPYC, Intel Xeon).", "r²SCAN+rVV10 single point on a slab in our DFT code, with a search for lower electronic states, 2 runs (64 to 84 atoms): 79 to 137 s each on 16 vCPUs (AMD EPYC).", "optB88-vdW single point on a slab in our DFT code, with a search for lower electronic states, 2 runs (64 to 84 atoms): 22 to 90 s each on 16 vCPUs (AMD EPYC, Intel Xeon).", "RPBE single point on a slab in our DFT code, with a search for lower electronic states, 2 runs (64 to 84 atoms): 19 to 38 s each on 16 vCPUs (AMD EPYC).", "searches for saddles and their ends with a learned potential, and not DFT (84 atoms): 18 s on one shared H100.", "rev-vdW-DF2 force constants of an adsorbate by finite differences in our DFT code, 4 runs (84 atoms): 304 to 518 s each on 16 vCPUs (AMD EPYC, Intel Xeon)."]}